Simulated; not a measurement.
{"formula": "Y3Se2", "space_group": "R-3m", "property": "magnetic moments under pressure", "method": {"name": "r²SCAN+rVV10, from cells of slightly less and more volume with the shape and atoms relaxed, at 0 K", "program": "dft", "known_error": "In our tests of r²SCAN on three strongly magnetic metals, the net moment's fall with pressure was within 12% of the measured one in two of them, but three times too small in YFe₂, and in 29 crystals whose d ln m/d ln V was 1 or more, another meta-GGA found no magnetic order in half, and typically differed by a factor of two in the rest."}, "caution": "The crystal's structure or ground state is in some doubt; see the notes after the results.", "structure": {"cell": {"a": 3.922, "c": 29.542}, "sites": [["Y", "3a", 0, 0, 0], ["Y", "6c", 0, 0, 0.214], ["Se", "6c", 0, 0, 0.3918]], "relaxed_in": "r²SCAN+rVV10", "starting_structure": "a calculated one from the Alexandria database"}, "values": {"log_moment_slope_with_log_volume": -1.19, "hydrostatic_bulk_modulus_GPa": 69.0}, "ground_state": {"method": "r²SCAN+rVV10", "program": "dft", "energy_above_hull_meV_per_atom": 0, "magnetic_order": "ferromagnetic"}, "notes_on_the_results": {"notes": ["With 2% less and more volume (steps of 0.02 in ln V), and the shape and atoms relaxed, in the same magnetic order, the pressure changes by +1.43 and −1.32 GPa, which is a bulk modulus of 69.0 GPa. Each 1% of volume changes a by 0.36% and c by 0.28%.", "The integral of the spin density's size, which is 0.25 μB per atom, changes by +2.26% when squeezed and by −2.51% when stretched, so d ln m/d ln V is −1.19. The net moment changes by +0.023 and −0.027 μB per formula unit.", "The remaining notes are on the crystal's structure and ground state.", "DFT often gives a metal weak moments that the real one lacks, so this one's may not be real."]}, "run_times": {"this_property": ["r²SCAN+rVV10 relaxation in a fixed cell, 5 runs (5 atoms, 784 k-points, spin-polarised): from 15 s (2 steps) to 20 s (3 steps) on 16 vCPUs (AMD EPYC), summing to 88 s."]}}